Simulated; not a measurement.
{"formula": "Sr2PbHfO6", "space_group": "P2_1/c", "property": "orbital make-up of the electronic states", "method": {"name": "r²SCAN, with Löwdin's projections of the states", "program": "our DFT code", "known_error": "In our tests on 61 crystals, our DFT code and VASP agreed within 0.05 eV on a centre and 1 point on a share nine times in ten, but another choice of orbitals often changes a share by 10 to 60% of itself, and typically moves a centre by 0.1 eV, or by 0.3 for an early metal's d and 0.7 for a metal's p."}, "notes": ["Our DFT code projects the states on free atoms' orbitals, made orthogonal by Löwdin's method, and our own script averages over energy, so counts and shares are approximate.", "A shell's centre is the mean energy of the middle 80% of its filled states, over all its element's atoms, and its marks are the means around their 10% and 90% points. Its count includes its share of the bonds, so a formally empty shell has one too.", "What a shell has below the lowest energy that is counted, as in the 2s bands of N, O and F, is left out, so its count can be short.", "Energies are from the valence-band top, and states are counted down to −12 eV, or −17 for Pb 6s. A shell may have gaps between its marks, so its centre is a mean and needn't be a level. Weight in a distant band can pull a mark far out, and the centre too.", "The shares of the highest filled and the lowest empty state are means over any states that are degenerate with them. Those within 0.3 eV can differ, since a flatter band nearby can outweigh that state.", "The rest of the states lies in shells that aren't named, such as most elements' outer s, or in no orbital, as between the atoms. Most metals' empty p shells aren't projected on, so their neighbours' counts and shares take in part of that weight.", "The empty d shell of Sr is projected on for the shares, and not for the counts.", "The d shell of Sr is wide enough to take in part of the neighbours' states, so its weight in the filled states can be too high.", "These states are calculated without spin–orbit coupling, which would split Hf 5d and Pb 6p.", "The remaining notes are on the crystal's structure and ground state.", "The gap in r²SCAN is typically 20 to 30% too narrow, by our tests."], "values": {"filled_shells": {"Pb 6s": {"electrons_per_atom": 0.9, "centre_eV": -6.72, "lower_mark_eV": -7.0, "upper_mark_eV": -6.0}, "Pb 6p": {"electrons_per_atom": 0.9, "centre_eV": -3.24, "lower_mark_eV": -3.8, "upper_mark_eV": -1.7}, "Hf 5d": {"electrons_per_atom": 1.8, "centre_eV": -2.48, "lower_mark_eV": -3.7, "upper_mark_eV": -1.4}, "O 2p": {"electrons_per_atom": 5.1, "centre_eV": -1.45, "lower_mark_eV": -3.6, "upper_mark_eV": -0.3}}, "shares_within_0.3_eV_of_the_valence_band_top_percent": {"O 2p": 95, "Sr 4d": 2, "the rest": 3}, "shares_within_0.3_eV_of_the_conduction_band_bottom_percent": {"Pb 6s": 38, "O 2p": 33, "Hf 5d": 17, "Sr 4d": 1, "the rest": 12}, "shares_of_the_highest_filled_state_percent": {"O 2p": 95, "the rest": 4}, "shares_of_the_lowest_empty_state_percent": {"Pb 6s": 39, "O 2p": 29, "Hf 5d": 20, "the rest": 12}}, "structure": {"cell": {"a": 5.815, "b": 5.889, "c": 10.097, "beta": 125.15}, "sites": [["Sr", "4e", 0.2581, 0.0376, 0.7495], ["Pb", "2a", 0, 0, 0], ["Hf", "2d", 0.5, 0, 0.5], ["O", "4e", 0.1743, 0.0238, 0.2557], ["O", "4e", 0.257, 0.7049, 0.0418], ["O", "4e", 0.3404, 0.2163, 0.0442]], "relaxed_in": "r²SCAN", "starting_structure": "a calculated one from the Alexandria database"}, "ground_state": {"method": "r²SCAN", "program": "our DFT code", "energy_above_hull_meV_per_atom": 6, "magnetic_order": "none"}, "run_times": {"this_property": ["Our DFT code, r²SCAN single point with density of states, 2 runs (20 atoms, 75 k-points, 700-point k-mesh for the density of states): 62 to 70 s each on 16 vCPUs (Intel Xeon).", "Of these, the runs added for the analysis of the shells (methods run: r²SCAN) used 19 vCPU-minutes.", "Of these, the runs added for the analysis of the band edges (methods run: r²SCAN) used 17 vCPU-minutes.", "A calculation may also rest on runs that weren't added for it."]}}